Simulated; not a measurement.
{"formula": "C8H6Cl2O4", "space_group": "Pnma", "property": "point defect", "of": {"defect": "C vacancy", "site": ["C", "8d", 0.0112, 0.59, 0.7069]}, "method": {"name": "HSE06 supercell at one k-point, with the atoms held where r²SCAN+rVV10 left them after a search in PBEsol, and corrected for its size", "program": "VASP 6.6.1, with our DFT code for the band gap and the permittivities, and pydefect 0.10.1 for the correction"}, "notes": ["VASP then ran HSE06 on one of the defect's structures and on the perfect cell, with the atoms held. Those are the states that were stable in r²SCAN or might become so, and the hybrid hasn't tested any other charge. The valence-band top is the perfect cell's highest level, moved by r²SCAN's step from its k-point to the true top, and the gap of 1.9 eV is HSE06's by our DFT code.", "Only the nearest neighbours are listed, so longer bonds may be left out."], "caution": "Some of these results are doubtful; see the notes after them.", "structure": {"cell": {"a": 9.891, "b": 15.994, "c": 5.403}, "sites": [["C", "4c", 0.1103, 0.25, 0.1661], ["C", "4c", 0.2841, 0.25, 0.7395], ["C", "8d", 0.0112, 0.59, 0.7069], ["C", "8d", 0.1429, 0.1701, 0.036], ["C", "8d", 0.2312, 0.1719, 0.8436], ["H", "8d", 0.0261, 0.0997, 0.48], ["H", "8d", 0.0478, 0.5265, 0.7313], ["H", "8d", 0.0904, 0.6346, 0.7514], ["O", "4c", 0.0667, 0.25, 0.3763], ["O", "4c", 0.3648, 0.25, 0.567], ["O", "8d", 0.099, 0.0971, 0.1185], ["Cl", "8d", 0.2163, 0.5804, 0.2094]], "relaxed_in": "r²SCAN+rVV10", "starting_structure": "a measured one from the Crystallography Open Database"}, "values": {"host_band_gap_eV": 1.91, "stable_charges": [0], "transition_levels": []}, "ground_state": {"method": "r²SCAN+rVV10", "program": "our DFT code", "energy_above_hull_meV_per_atom": 367, "magnetic_order": "none"}, "notes_on_the_results": {"notes": ["Charges from +2 to −2 were calculated, in a supercell of 160 atoms whose images lie 10.8 Å apart. There, at one mean-value k-point, away from Γ, VASP relaxed 15 defect structures with PBEsol, and then, with r²SCAN+rVV10, the best at each charge that the defect held. A relaxation stops, often at its first step in the second functional, once it is predicted to gain under 4 meV more in the first or 8 meV in the second, and that gain is counted. One that runs out of steps may have up to 50 meV left. The size correction (after Kumagai and Oba) uses a static permittivity of 3.5 to 4.0 by axis. Of two sites it is on the one that is lowest at a charge of 0, by 1.73 eV in PBEsol. Its other charges were started only there, and on another site its levels may differ. Of the five sites that C has, only three were calculated.", "The defect is neutral at every Fermi level, with no level found in the gap. No positive state was found to be stable in the gap. No negative state was found to be stable in the gap.", "Counting from the valence-band top, the study from r²SCAN+rVV10's energies, in the same gap, has no level in the gap.", "At a charge of 0, one H atom nearby moves 1.2 Å, into the empty site, and then has 1 O at 0.98 Å, while 2 other H atoms move 0.8 to 1.0 Å, and 4 atoms have between them formed 1 H–H bond of 0.75 Å and 1 H–O bond of 0.98 Å.", "It didn't settle on every site, so a lower one may have been missed.", "The remaining notes are on the crystal's structure and ground state.", "Its volume ends 6% smaller than in the measured structure from which it began. The calculation leaves out thermal and zero-point expansion.", "In our tests on crystals of molecules, so narrow a gap in r²SCAN+rVV10 was typically 25 to 40% narrower than HSE06's, which may itself be too narrow."], "on_the_method": {"known_error": "This sort of defect wasn't checked systematically, but donors' levels deeper than 0.1 eV were 0.3 eV from measured ones on average, and anion vacancies' 0.5 eV."}}, "run_times": {"this_property": ["Our DFT code, r²SCAN single point, 2 runs (80 atoms): 6 s (12 k-points) and 40 s (48 k-points) on 16 vCPUs.", "Our DFT code, r²SCAN single point with band energies, 4 runs (80 atoms): from 13 s (30 k-points, bands at 4 k-points) to 50 s (12 k-points, bands at 39 k-points) on 16 vCPUs, summing to 92 s.", "Our DFT code, HSE06 single point with band energies (80 atoms, 8 k-points, bands at 1 k-point): 2.1 min on 32 vCPUs (Intel Xeon).", "Our DFT code, r²SCAN DFPT Γ-point phonons, permittivity and Born charges with their ground state (80 atoms, 24 k-points, further k-points of its own for the field's response): 24 min on 16 vCPUs (Intel Xeon).", "pydefect, finite-size charge corrections, 10 runs: 2 to 4 s each on 4 vCPUs (AMD EPYC), summing to 28 s.", "Its runs, timed or not, include those on the perfect crystal, and the semilocal search for the defect's structures."]}}